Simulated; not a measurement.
{"formula": "BaIn2As2", "space_group": "P2/m", "property": "phonon spectrum", "method": {"name": "harmonic phonons by finite displacements in r²SCAN+rVV10", "program": "The DFT code for the forces and phonopy 4.13 for the interpolation, with our own scripts for the force constants and sums", "known_error": "In our tests of r²SCAN on insulators without moments, the highest optical frequency at Γ, without any longitudinal shift, was typically 1.3% from the measured one (91 crystals) and the entropy at 298 K 1.2% (62), with nine in ten within about 6 and 4%, but one soft polar mode was 30% too low."}, "notes": ["The force constants are from frozen waves at 8 distinct wavevectors, on a superlattice that is at least 8 Å across.", "The LO–TO splitting is from Born charges and ε∞ found by perturbation theory with r²SCAN.", "On a superlattice under 10 Å across the displacements may be off by 5% or more, since it has few of the long waves on which they rest.", "The sums over the modes are given whether or not the crystal survives to each temperature, and leave out anharmonicity and thermal expansion.", "An instability between the calculated wavevectors could be missed, as could a weak one to a uniform strain.", "The Debye temperature is that of a Debye spectrum with the same mean frequency, and can lie far from the usual one, which rests on the sound waves.", "The dispersion's lines are in the reciprocal axes of the conventional cell, and run from Γ up to the wave that doubles the primitive cell. A point with * is interpolated, which is least sure for the lowest branches, and can make a real mode imaginary. At ζ = 0 the longitudinal modes have their shift for that direction. On a superlattice under 10 Å across, a low mode with * can be off by half or more, as one was in our test of HfVGe.", "Wavevectors q are in the reciprocal axes of the conventional cell."], "caution": "The crystal's structure or ground state is in some doubt; see the notes after the results.", "values": {"has_imaginary_modes": false, "highest_frequency_cm-1": 218, "optical_frequencies_at_gamma_cm-1": [35, 36, 39, 41, 44, 52, 56, 57, 59, 62, 64, 66, 67, 68, 72, 78, 79, 79, 80, 82, 84, 84, 91, 99, 103, 103, 109, 116, 120, 128, 138, 143, 148, 149, 154, 161, 166, 168, 169, 169, 172, 172, 172, 172, 179, 179, 179, 179, 183, 183, 185, 193, 194, 196, 211, 212, 215], "frequencies_at_zone_boundary_cm-1": {"q = (0, 0, 1/2)": [20, 23, 25, 25, 39, 40, 48, 51, 51, 52, 57, 60, 61, 63, 65, 66, 66, 68, 76, 77, 78, 79, 83, 84, 84, 91, 92, 103, 110, 110, 117, 117, 135, 139, 142, 150, 151, 157, 162, 166, 168, 169, 169, 171, 172, 172, 174, 178, 178, 179, 181, 183, 185, 190, 195, 195, 201, 212, 213, 216], "q = (1/2, 0, 0)": [30, 33, 37, 41, 45, 48, 51, 54, 55, 55, 57, 57, 60, 61, 64, 66, 67, 70, 72, 72, 76, 77, 80, 82, 84, 87, 90, 93, 102, 110, 112, 118, 139, 142, 146, 148, 154, 159, 164, 166, 168, 168, 170, 171, 173, 174, 174, 179, 179, 182, 183, 185, 186, 190, 192, 193, 196, 212, 212, 216], "q = (1/2, 0, 1/2)": [36, 37, 41, 42, 44, 44, 47, 49, 57, 57, 57, 61, 64, 66, 67, 68, 69, 71, 71, 74, 76, 77, 80, 80, 83, 84, 89, 90, 92, 100, 116, 127, 141, 142, 145, 154, 155, 157, 162, 167, 168, 168, 171, 171, 173, 173, 175, 179, 179, 181, 182, 183, 186, 189, 192, 194, 197, 212, 212, 218], "q = (0, 1/2, 0)": [40, 41, 48, 49, 53, 56, 63, 64, 66, 67, 70, 72, 72, 72, 75, 76, 78, 79, 80, 83, 84, 85, 88, 93, 105, 107, 109, 113, 114, 118, 122, 125, 138, 147, 148, 153, 154, 155, 157, 157, 164, 165, 165, 168, 168, 171, 172, 174, 176, 182, 182, 185, 185, 186, 191, 193, 193, 210, 214, 215], "q = (1/2, 1/2, 0)": [41, 42, 54, 58, 63, 63, 64, 65, 67, 67, 68, 68, 69, 74, 77, 80, 80, 81, 82, 83, 84, 84, 85, 86, 87, 96, 98, 103, 124, 125, 127, 129, 141, 144, 148, 152, 155, 155, 157, 157, 164, 166, 167, 167, 169, 171, 172, 175, 177, 180, 183, 184, 188, 189, 190, 190, 195, 210, 214, 215], "q = (0, 1/2, 1/2)": [42, 45, 55, 56, 56, 56, 63, 66, 67, 67, 67, 70, 70, 73, 74, 74, 76, 77, 82, 83, 84, 85, 88, 88, 104, 105, 106, 109, 119, 121, 122, 123, 142, 145, 148, 152, 154, 156, 156, 157, 164, 165, 166, 168, 170, 171, 172, 176, 176, 181, 182, 183, 185, 188, 191, 193, 193, 210, 214, 215], "q = (1/2, 1/2, 1/2)": [44, 47, 60, 60, 62, 62, 64, 65, 66, 68, 70, 73, 75, 75, 76, 77, 79, 80, 80, 81, 82, 85, 85, 86, 87, 89, 93, 106, 117, 124, 130, 131, 143, 146, 148, 152, 155, 156, 157, 158, 164, 165, 166, 168, 169, 171, 173, 175, 177, 180, 183, 185, 187, 189, 190, 191, 195, 210, 214, 216]}, "dispersion_cm-1": {"(ζ, 0, 0)": {"ζ = 0": [0, 0, 0, 35, 36, 39, 41, 45, 53, 56, 57, 59, 62, 64, 66, 67, 68, 72, 78, 79, 80, 80, 82, 84, 84, 91, 99, 103, 103, 109, 119, 124, 128, 138, 143, 149, 150, 154, 163, 168, 168, 169, 169, 171, 171, 172, 179, 179, 179, 179, 183, 183, 185, 193, 194, 194, 196, 212, 212, 215], "ζ = 1/4*": [17, 22, 28, 40, 41, 42, 46, 49, 52, 52, 58, 59, 59, 63, 66, 67, 68, 70, 77, 78, 78, 79, 82, 84, 86, 88, 90, 96, 106, 110, 112, 121, 136, 139, 144, 149, 152, 156, 164, 166, 168, 168, 169, 171, 173, 173, 177, 179, 179, 181, 182, 183, 185, 192, 193, 194, 195, 212, 212, 215], "ζ = 1/2": [30, 33, 37, 41, 45, 48, 51, 54, 55, 55, 57, 57, 60, 61, 64, 66, 67, 70, 72, 72, 76, 77, 80, 82, 84, 87, 90, 93, 102, 110, 112, 118, 139, 142, 146, 148, 154, 159, 164, 166, 168, 168, 170, 171, 173, 174, 174, 179, 179, 182, 183, 185, 186, 190, 192, 193, 196, 212, 212, 216]}, "(0, ζ, 0)": {"ζ = 0": [0, 0, 0, 35, 36, 39, 41, 44, 53, 56, 57, 59, 62, 64, 66, 67, 68, 72, 78, 79, 79, 80, 82, 84, 84, 91, 99, 103, 103, 109, 116, 120, 128, 138, 143, 148, 149, 154, 161, 166, 168, 169, 169, 171, 171, 172, 176, 179, 179, 179, 183, 183, 183, 193, 194, 196, 209, 211, 212, 215], "ζ = 1/4*": [33, 42, 45, 48, 56, 57, 61, 62, 63, 63, 66, 67, 67, 71, 73, 73, 74, 76, 77, 80, 81, 85, 86, 86, 87, 98, 105, 106, 107, 108, 109, 115, 135, 141, 143, 147, 149, 153, 158, 164, 164, 166, 167, 173, 174, 176, 177, 178, 179, 180, 182, 183, 188, 188, 190, 190, 200, 212, 213, 214], "ζ = 1/2": [40, 41, 48, 49, 53, 56, 63, 64, 66, 67, 70, 72, 72, 72, 75, 76, 78, 79, 80, 83, 84, 85, 88, 93, 105, 107, 109, 113, 114, 118, 122, 125, 138, 147, 148, 153, 154, 155, 157, 157, 164, 165, 165, 168, 168, 171, 172, 174, 176, 182, 182, 185, 185, 186, 191, 193, 193, 210, 214, 215]}, "(0, 0, ζ)": {"ζ = 0": [0, 0, 0, 35, 36, 39, 41, 46, 53, 56, 57, 59, 62, 64, 66, 67, 68, 72, 78, 79, 79, 80, 82, 84, 84, 91, 99, 103, 103, 110, 118, 121, 128, 138, 143, 149, 153, 154, 161, 167, 168, 169, 169, 171, 171, 172, 175, 179, 179, 179, 180, 183, 185, 193, 194, 195, 201, 212, 214, 215], "ζ = 1/4*": [11, 13, 26, 32, 32, 38, 44, 46, 52, 57, 57, 61, 63, 64, 66, 67, 68, 70, 74, 78, 79, 79, 82, 84, 84, 91, 95, 102, 108, 111, 116, 120, 132, 139, 142, 149, 151, 156, 162, 166, 168, 169, 169, 171, 172, 172, 174, 179, 179, 179, 180, 183, 185, 191, 194, 195, 201, 212, 213, 215], "ζ = 1/2": [20, 23, 25, 25, 39, 40, 48, 51, 51, 52, 57, 60, 61, 63, 65, 66, 66, 68, 76, 77, 78, 79, 83, 84, 84, 91, 92, 103, 110, 110, 117, 117, 135, 139, 142, 150, 151, 157, 162, 166, 168, 169, 169, 171, 172, 172, 174, 178, 178, 179, 181, 183, 185, 190, 195, 195, 201, 212, 213, 216]}}, "density_of_states": {"bin_width_cm-1": 20, "percent_of_modes": [0, 3, 11, 19, 12, 8, 4, 9, 17, 13, 5]}, "mean_frequency_cm-1": 122, "mean_frequency_by_element_cm-1": {"Ba": 84, "In": 112, "As": 150}, "debye_temperature_of_the_mean_frequency_K": 233, "widest_gap_cm-1": 0, "zero_point_energy_meV_per_atom": 22.6, "vibrational_free_energy_meV_per_atom": {"50 K": 21, "100 K": 15, "200 K": -11, "298 K": -49, "600 K": -209, "1000 K": -481}, "vibrational_entropy_J_per_K_mol_atoms": {"50 K": 6.7, "100 K": 17.3, "200 K": 32.1, "298 K": 41.6, "600 K": 58.7, "1000 K": 71.4}, "isochoric_heat_capacity_J_per_K_mol_atoms": {"50 K": 11.2, "100 K": 19.1, "200 K": 23.2, "298 K": 24.1, "600 K": 24.7, "1000 K": 24.9}, "isochoric_specific_heat_at_298_K_J_per_g_K": 0.233, "mean_on_site_force_constant_N_per_m": {"Ba": 66, "In": 106, "As": 109}, "rms_displacement_along_one_axis_at_298_K_Å": {"Ba": 0.111, "In": 0.104, "As": 0.097}, "rms_displacement_along_one_axis_at_0_K_Å": {"Ba": 0.041, "In": 0.041, "As": 0.043}, "rms_displacement_by_axis_at_298_K_Å": {"Ba": {"a": 0.115, "b": 0.099, "c": 0.12}, "In": {"a": 0.104, "b": 0.106, "c": 0.103}, "As": {"a": 0.102, "b": 0.092, "c": 0.097}}}, "structure": {"cell": {"a": 10.304, "b": 4.31, "c": 13.369, "beta": 95.61}, "sites": [["Ba", "1a", 0, 0, 0], ["Ba", "1g", 0.5, 0, 0.5], ["Ba", "2n", 0.1855, 0.5, 0.2859], ["In", "2m", 0.1157, 0, 0.569], ["In", "2m", 0.3936, 0, 0.0582], ["In", "2n", 0.2023, 0.5, 0.833], ["In", "2n", 0.4125, 0.5, 0.7231], ["As", "2m", 0.0558, 0, 0.7639], ["As", "2m", 0.4274, 0, 0.2611], ["As", "2n", 0.2333, 0.5, 0.0347], ["As", "2n", 0.2702, 0.5, 0.5376]], "relaxed_in": "r²SCAN+rVV10", "starting_structure": "a calculated one from the Open Quantum Materials Database"}, "ground_state": {"method": "r²SCAN+rVV10", "program": "dft", "energy_above_hull_meV_per_atom": 0, "magnetic_order": "none"}, "notes_on_the_results": {"notes": ["The optical frequencies at Γ are without the shift of the longitudinal modes, which takes none above the highest.", "The zone's boundary is listed only where a wave doubles the cell. The softest mode there has 45% of its kinetic energy on In, 28% on As and 27% on Ba, and moves the atoms mostly along b.", "The spectrum has no gap wider than 6 cm⁻¹.", "The remaining notes are on the crystal's structure and ground state.", "In r²SCAN+rVV10, a gap as narrow as this crystal's is often half the real one, or less."]}, "run_times": {"this_property": ["r²SCAN+rVV10 single point, 171 runs: from 26 s (20 atoms, 96 k-points) to 5.2 min (40 atoms, 48 k-points) on 16 vCPUs, summing to 5.4 h.", "r²SCAN DFPT permittivity and Born charges with their ground state (20 atoms, 72 k-points, 120-point k-mesh for the density and further k-points of its own for the field's response): 9.1 min on 16 vCPUs (Intel Xeon).", "phonopy, phonon spectrum and thermal properties from given force constants (20 atoms): 4 s on 4 vCPUs (AMD EPYC).", "phonopy, phonon density of states from given force constants (20 atoms): 2 s on 4 vCPUs (AMD EPYC).", "phonopy, phonon dispersion from given force constants (20 atoms): 1 s on 4 vCPUs (AMD EPYC).", "Together these used 89 vCPU-hours."]}}